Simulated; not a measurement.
{"title": "Diffusion of Sn through RhSi, by Si vacancies", "series": ["Guests in RhSi, on the Si site", "Sn in silicides, on a non-metal's site"], "method": "Plane-wave PAW DFT in our DFT code, in a neutral periodic cell of the ideal crystal, of fixed size, at 0 K, with no zero-point energy or spin–orbit coupling. The learned potential PET-OMat-S 1.0 proposed starting structures, and gives none of the values. r²SCAN relaxed them with quicker settings: a 2×2×2 k-mesh, a smearing of 0.2 eV, coarser grids, larger cores for a host's late metals, and plane waves that fade out around 390 eV. r²SCAN's energies are single points at those structures, on a 6×6×5 mesh (interpolated from a coarser one) with that cutoff at 450 eV and a search for lower electronic and magnetic states, and are extrapolated from a smearing of 0.1 eV to none. PBEsol, RPBE and optB86b-vdW gave single points on the coarse mesh, with spin only where r²SCAN has moments and with those structures stretched to each one's own lattice, and take r²SCAN's correction for the mesh.", "search": "The potential found 19 forms and tried 74 paths between them. r²SCAN then made 20 relaxations, screened the saddles that could matter by single points, and made 10 climbing-image elastic bands, from bent starts. No saddle's vibrations were calculated. The search allows one vacancy, within 4.9 Å of the guest, and at most one host atom on a wrong site, so it leaves out clusters of vacancies. This is diffusion through the perfect lattice, while in a real film grain boundaries are often much faster.", "definitions": "The migration barrier is the highest saddle of the lowest path found on which the guest can travel without end, over the defect's lowest form. The pair has to travel as a whole, so the vacancy must also get round the guest, or leave it and come back. A binding energy is positive where the two attract. The activation energies are the highest saddle over the lone guest on its site, with and without the cost of making the vacancy, and hold at low temperature while few guests are paired. But where a vacancy costs less than the binding energy, most guests on these sites are paired in equilibrium, so the one with equilibrium vacancies counts from the pair, and equals the migration barrier. Clusters aren't allowed for. A guest that prefers another sort of site has to pay that difference too. A removed host atom goes to a reservoir at either of two limits. Each is where the host meets that pure element (face-centred cubic Rh; diamond-cubic Si) or, if that comes first, where the other element's vacancies cost nothing. Each method has its own limits, which are named as in r²SCAN. These are outer bounds, which ignore antisites, the host's other compounds and any that the guest would form. A relaxation volume is by how much the defect would swell the crystal at a fixed shape (which the bulk modulus also assumes), and directions are on the conventional cell's three axes.", "known_errors": "Against measurements, the main method's activation energies with equilibrium vacancies, taken at a pure element's chemical potential or midway between the two and not at these records' narrower limits, were 51% off on average (2.25 eV, and at worst 101% too high, for Mo in MoSi₂) for 10 cases in TiC, ZrC, NbC, NiAl, MoSi₂, TiSi₂, CoSi₂ and TiN, and 9 were too high. That misses our mark for the values. The other functionals erred alike. The cell's size and the search's limits explain a part. The rest, which wasn't tested, is probably that real samples are off stoichiometry, and diffuse by clusters of defects or along boundaries. So diffusion in a real film may be many decades faster. The barrier wasn't checked apart from the other terms. In tests, a final mesh 1.6 times as dense moved 9 barriers by 0.01 eV on average (0.4% of their size, and 0.03 eV at most), and 21 vacancies' formation energies by 0.03 eV on average (1.4% of their size, and 0.13 eV at most). Cells of twice the size moved 14 barriers by 0.09 eV on average (3.0% of their size, and 0.39 eV at most), and 12 vacancies' formation energies by 0.07 eV on average (2.3% of their size, and 0.29 eV at most). VASP in our DFT code's place moved 7 barriers by 0.01 eV on average (0.3% of their size, and 0.02 eV at most), and 4 vacancies' formation energies by 0.01 eV on average (0.3% of their size, and 0.02 eV at most). The search can miss a lower path or form. Of 53 routes that a test searched again, twice as hard and with other potentials, 4 ended with a saddle or a resting form over 0.1 eV lower, and 2 with one that much higher, by up to 23% of the barrier. Binding energies are less sure in proportion. The denser mesh moved 7 of them by 0.03 eV on average (9% of their size, and 0.06 eV at most), and the larger cells moved 10 by 0.04 eV (10%, and 0.14 eV at most).", "host": {"name": "RhSi", "structure": "MnP type", "space_group": "Pnma (62)", "r²SCAN lattice constants, Å": [5.545, 3.092, 6.376], "r²SCAN bulk modulus, GPa": 218, "supercell": "96 sites, at least 11.26 Å from their images", "formation energy, eV per atom": {"r²SCAN": -0.85, "PBEsol": -0.88, "RPBE": -0.79, "optB86b-vdW": -0.78}, "r²SCAN mean Bader charges, e": {"Rh": -0.81, "Si": 0.81}, "r²SCAN chemical potentials, in eV from the pure elements'": {"Rh-rich": {"Rh": 0.0, "Si": -1.69}, "Si-rich": {"Rh": -1.69, "Si": 0.0}}}, "values": {"migration barrier, eV": {"r²SCAN": 1.42, "PBEsol": 1.43, "RPBE": 1.31, "optB86b-vdW": 1.38}, "vacancy's formation energy, eV": {"against pure Si": {"r²SCAN": 3.07, "PBEsol": 3.29, "RPBE": 2.79, "optB86b-vdW": 3.06}, "Rh-rich": {"r²SCAN": 1.38, "PBEsol": 1.52, "RPBE": 1.21, "optB86b-vdW": 1.49}, "Si-rich": {"r²SCAN": 3.07, "PBEsol": 3.29, "RPBE": 2.79, "optB86b-vdW": 3.06}}, "activation energy with equilibrium vacancies, eV": {"Rh-rich": {"r²SCAN": 2.46, "PBEsol": 2.62, "RPBE": 2.2, "optB86b-vdW": 2.57}, "Si-rich": {"r²SCAN": 4.15, "PBEsol": 4.39, "RPBE": 3.78, "optB86b-vdW": 4.13}}, "binding energy of the lowest pair, eV": {"r²SCAN": 0.34, "PBEsol": 0.32, "RPBE": 0.32, "optB86b-vdW": 0.3}, "activation energy at a fixed concentration of vacancies, eV": {"r²SCAN": 1.08, "PBEsol": 1.1, "RPBE": 0.99, "optB86b-vdW": 1.08}, "r²SCAN binding energy of a pair 4.83 Å apart, partly with the quicker settings, eV": 0.02, "the path's highest hop that moves the guest": {"in which": "the guest moves 2.91 Å", "its top over the lowest pair, eV": {"r²SCAN": 1.4, "PBEsol": 1.38, "RPBE": 1.3, "optB86b-vdW": 1.36}}, "directions": "That barrier is for travel along [0 1 0] or any equivalent. A vacancy that goes further than 4.9 Å from the guest wasn't tried, and might open more directions at that barrier.", "migration barrier in all three dimensions (an upper bound), eV": {"r²SCAN": 2.63, "PBEsol": 2.72, "RPBE": 2.46, "optB86b-vdW": 2.57}, "agreement": "r²SCAN, PBEsol, RPBE and optB86b-vdW put the migration barrier from 1.31 to 1.43 eV, a spread of 8% of r²SCAN's value."}, "rates": {"about": "Each is log₁₀ of a rate in s⁻¹, as ν exp(−E/kT) with that functional's energy. ν is 6.1 THz, the frequency in a sine-shaped well of the limiting hop's r²SCAN height, length and mass. That leaves out the entropy and the number of equivalent hops, which can add two or more decades, and an error of 0.1 eV is 0.75 decades at 400 °C.", "one pair's passages over the highest saddle": {"100 °C": {"r²SCAN": -6.4, "PBEsol": -6.5, "RPBE": -4.9, "optB86b-vdW": -5.8}, "400 °C": {"r²SCAN": 2.1, "PBEsol": 2.1, "RPBE": 3.0, "optB86b-vdW": 2.5}, "800 °C": {"r²SCAN": 6.1, "PBEsol": 6.1, "RPBE": 6.6, "optB86b-vdW": 6.3}}}, "the lowest form, in r²SCAN": {"form": "The guest is on a site of Si, 0.22 Å from its centre. Empty site: Si (2.5 Å from the guest).", "guest's nearest atoms' distances, Å": {"Rh": [2.54, 2.57, 2.6, 2.62, 2.64, 2.77], "Si": [2.7, 2.9, 3.26]}, "guest's Bader charge, e": 0.74, "guest's Bader volume, Å³": 16.3, "guest's moment, μB": 0.0, "relaxation volume, Å³": 4.9, "atoms around the guest (x y z from it, Å)": "Rh -0.89 -1.57 1.79; Rh -0.87 0.22 -2.40; Rh 1.97 0.19 -1.69; Rh -0.95 1.82 1.63; Rh 1.93 -1.49 1.03; Si -1.97 1.70 -0.72; Rh 1.87 1.79 0.99; Si 0.11 -2.89 0.02; Si 0.13 3.26 0.03"}, "the highest saddle, in r²SCAN": {"on a hop in which": "an atom of Si moves 2.57 Å", "that atom's nearest atoms' distances, Å": {"Rh": [2.23, 2.27, 2.5], "Si": [2.35], "Sn": [2.78]}, "guest's nearest atoms' distances, Å": {"Rh": [2.57, 2.57, 2.58, 2.6, 2.61, 2.72], "Si": [2.71, 2.78, 3.22]}, "guest's Bader charge, e": 0.72, "guest's Bader volume, Å³": 15.8, "guest's moment, μB": 0.0, "relaxation volume, Å³": 7.2, "atoms around the guest (x y z from it, Å)": "Rh 1.91 0.12 -1.70; Rh -1.00 -1.47 1.86; Rh -0.93 0.16 -2.41; Rh 1.86 -1.46 1.08; Rh -1.02 1.76 1.62; Si -2.03 1.65 -0.72; Rh 1.82 1.76 1.01; Si -1.10 -2.55 -0.09; Si 0.07 3.22 0.03"}, "path": {"about": "Energies here are r²SCAN's with the quicker settings, over form A, which is the lowest with the final ones. These hops can be repeated without end, and each round advances the guest by 1.55 Å along [0 1 0] on average.", "forms": {"A": {"energy, eV": 0.0, "form": "The guest is on a site of Si, 0.22 Å from its centre. Empty site: Si (2.5 Å from the guest)."}, "B": {"energy, eV": 0.37, "form": "The guest is on a site of Si, 0.12 Å from its centre. Empty site: Si (3.0 Å from the guest)."}}, "hops": [{"from": "A", "to": "B", "in which": "an atom of Si moves 2.57 Å", "top, eV": 1.42}, {"from": "B", "to": "B", "in which": "the guest moves 2.91 Å", "top, eV": 1.4}, {"from": "B", "to": "A", "in which": "an atom of Si moves 2.57 Å", "top, eV": 1.42}, {"from": "A", "to": "A", "in which": "the guest moves 2.25 Å", "top, eV": 0.87}]}, "run_times": ["r²SCAN relaxation of the perfect supercell, in our DFT code (96 atoms): 36 s on 16 vCPUs (AMD EPYC).", "r²SCAN single points at the full cutoff, on the fine mesh with a search for lower electronic states, and on the coarse mesh, in our DFT code, 10 runs (95 to 96 atoms): 30 to 97 s each on one H100.", "single points in PBEsol, RPBE, optB86b-vdW, in our DFT code, 4 runs (95 to 96 atoms): 8 to 29 s each on one H100.", "relaxations of a reference crystal or molecule in each functional, in our DFT code, 8 runs (1 to 8 atoms): 6 to 69 s each on 8 vCPUs (AMD EPYC).", "a search for forms and paths with the learned potential PET-OMat-S 1.0, which only proposes structures (95 atoms): 457 s on 8 vCPUs (Intel Xeon).", "a stretch of the search for the lowest path, which is many r²SCAN relaxations and elastic bands, in our DFT code (95 atoms): 239 s on one H100.", "a search for single sites' forms with the learned potential PET-OMat-S 1.0, which only proposes structures, 2 runs (95 to 96 atoms): 54 to 235 s each on 4 vCPUs (AMD EPYC).", "r²SCAN relaxations of one site, in our DFT code, 2 runs (95 to 96 atoms): 40 to 111 s each on 8 vCPUs (AMD EPYC, AMD EPYC 9755)."]}